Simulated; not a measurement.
{"formula": "ScPuCl6", "space_group": "C2/m", "property": "magnetic ground state among collinear orders", "method": {"name": "r²SCAN+rVV10", "program": "dft", "known_error": "On compounds of Ce, Yb and the actinides in our tests, it told rightly whether a magnet has a net moment or is an antiferromagnet in 29 of 41, and gave moments to 30 of 43 that have no magnetic order."}, "notes": ["The moments are spins alone, and a site's is that within a sphere whose radius is about 0.4 of its atom's shortest bond.", "The values with spin–orbit coupling rest on a further run, with no atom moved and the spins started along c. All the others leave it out. A small change in an actinide's spin doesn't show that the coupling matters little.", "A partly filled 5f shell has several states in r²SCAN, and a calculation can end in one that is up to 0.1 eV per atom above the lowest, with another gap and another ranking of the magnetic orders.", "The moments on plutonium are the spins alone, without the orbital moment, which opposes the spin and is usually as large or larger. The real moments on plutonium, and their order, may be quite different, or they may vanish. With five 5f electrons plutonium's real moment is about 1 μB at most, and with six it is zero, so a larger spin here doesn't mean a larger real moment.", "r²SCAN puts the filled 5f levels of plutonium too high and the empty ones too low, so the real gap may be much wider than r²SCAN's, as it was by 1.5 to 2 eV in our tests of three dioxides.", "With spin–orbit coupling a gap in r²SCAN+rVV10 is usually too narrow, so it needn't be nearer the real one than the gap without."], "caution": "Some of these results are doubtful; see the notes after them.", "values": {"magnetic_order": "ferromagnetic", "kind_of_order_is_decided_in_this_method": false, "net_moment_μB_per_formula_unit": 5.0, "magnetisation_T": 0.27, "site_moments_μB": {"Pu": 4.69}, "with_spin_orbit": {"sizes_of_spin_moments_μB": {"Pu": 4.52}, "net_spin_moment_μB_per_formula_unit": 4.85}, "without_it_on_the_same_k_points": {"sizes_of_spin_moments_μB": {"Pu": 4.69}, "net_spin_moment_μB_per_formula_unit": 5.0}, "list_of_orders": [{"order": "spins opposed in none of the Pu–Pu pairs at 6.30 Å and all at 6.41 Å", "energy_meV_per_magnetic_atom": -0.9}, {"order": "spins opposed in all of the Pu–Pu pairs at 6.30 Å and all at 6.41 Å", "energy_meV_per_magnetic_atom": -0.6}, {"order": "spins opposed in half of the Pu–Pu pairs at 6.30 Å and all at 6.41 Å", "energy_meV_per_magnetic_atom": -0.6}, {"order": "spins opposed in half of the Pu–Pu pairs at 6.30 Å and none at 6.41 Å", "energy_meV_per_magnetic_atom": -0.5}, {"order": "parallel spins", "energy_meV_per_magnetic_atom": 0}]}, "structure": {"cell": {"a": 6.57, "b": 10.75, "c": 6.414, "beta": 105.82}, "sites": [["Sc", "2a", 0, 0, 0], ["Pu", "2d", 0, 0.5, 0.5], ["Cl", "4i", 0.2517, 0, 0.7728], ["Cl", "8j", 0.2186, 0.1602, 0.24]], "relaxed_in": "r²SCAN+rVV10", "starting_structure": "a calculated one from the Alexandria database"}, "ground_state": {"method": "r²SCAN+rVV10", "program": "dft", "energy_above_hull_meV_per_atom": 70}, "notes_on_the_results": {"notes": ["By their coarse meshes of k-points, the list's energies can be several meV off.", "The lowest orders that were compared lie within 1 meV per magnetic atom of each other, so in this method the crystal would order only below about 10 K, if at all, unless other pairs of spins couple more strongly.", "The magnetic order is undecided, since the lowest states are too close to rank with confidence. One of them has opposed spins and no net moment, and the values are for another.", "No state is clearly lower than this one, of those found from ten collinear starts. The list's distances and energies, per Pu, are from rougher runs with fewer k-points, on the structure relaxed from parallel spins. With the full k-points, and relaxed only where that promised a gain, the best other state lies 0.3 meV per Pu lower. That is so slight that parallel spins are shown by convention. The gap depends on the order: in r²SCAN+rVV10 and on the same k-points, another state, with opposed spins and no net moment, has a gap that is 0.07 eV wider. The list leaves out further states, from −0.2 up."]}}